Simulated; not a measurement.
{"formula": "LuInO3", "space_group": "Pnma", "property": "spin–orbit splittings at the band edges", "method": {"name": "r²SCAN with spin–orbit coupling", "program": "dft", "known_error": "In our tests on 11 semiconductors with no atom heavier than tellurium, r²SCAN's split-off energies were typically 5% under the measured ones (in Carrier and Wei, arXiv:cond-mat/0403409), while its gaps are usually too narrow, and its spin splittings have had only one test against measurement (Sakano et al., arXiv:1205.3005)."}, "notes": ["The bands, and so the gap, were made self-consistent with spin–orbit coupling, with no atom moved.", "The crystal has an inversion, which with time reversal keeps every level twofold, so no band's spins are split.", "r²SCAN puts lutetium's filled 4f level too high, so it may form the valence top here or mix into it, where a real crystal's doesn't.", "The remaining notes are on the crystal's structure and ground state.", "The gap in r²SCAN is typically 20 to 30% too narrow, by our tests."], "structure": {"cell": {"a": 5.719, "b": 8.158, "c": 5.402}, "sites": [["Lu", "4c", 0.0637, 0.25, 0.4744], ["In", "4a", 0, 0, 0], ["O", "4c", 0.4237, 0.25, 0.6518], ["O", "8d", 0.1907, 0.5799, 0.687]], "relaxed_in": "r²SCAN", "starting_structure": "a guess, made by putting other elements into a known structure and scaling its cell"}, "values": {"r²SCAN_gap_without_the_coupling_eV": 3.23, "r²SCAN_gap_with_the_coupling_eV": 3.22, "valence_top_at": "Γ", "conduction_bottom_at": "Γ", "valence_spin_splitting_meV": 0, "valence_spin_splitting_coefficient_α_eV_Å": 0, "conduction_spin_splitting_meV": 0, "conduction_spin_splitting_coefficient_α_eV_Å": 0}, "ground_state": {"method": "r²SCAN", "program": "dft", "energy_above_hull_meV_per_atom": 77, "magnetic_order": "none"}, "notes_on_the_results": {"notes": ["Without the coupling, neither edge is a threefold level that lies clear of the other bands, so no split-off energy is given.", "The remaining notes are on the crystal's structure and ground state.", "Another structure of this formula, one built by analogy in space group P6_3cm, lies 44 meV per atom below the crystal."]}, "run_times": {"this_property": ["r²SCAN+SOC single point with band energies (20 atoms, 36 k-points, with a search for the band edges over many further k-points): 20 s on 16 vCPUs (AMD EPYC)."]}}